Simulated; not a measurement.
{"formula": "Nd3CoGaSe7", "space_group": "P6_3", "property": "band gap", "method": {"name": "HSE06, without phonons or spin–orbit coupling", "program": "our DFT code", "known_error": "In our tests on 44 magnetic insulators of 3d metals, HSE06 missed the measured gap, mostly an edge of absorption, by 0.7 eV on average, and was usually too wide."}, "notes": ["Real 4f levels can lie within the gap, and absorb light below it.", "HSE06 can open a false gap in a magnetic chalcogenide, pnictide or intermetallic compound of V, Cr, Fe, Co or Ni that is really a metal, or make a real gap far too wide: in one of our tests three times the measured one.", "The remaining notes are on the crystal's structure and ground state.", "Nd is calculated as trivalent, with its 4f electrons held in the core, so their moment and levels are left out. Its PAW file is pslibrary's, regenerated with an added f projector that was set by agreement with VASP.", "r²SCAN can choose the wrong magnetic order, or give one to a crystal that really has none."], "caution": "The crystal's structure or ground state is in some doubt; see the notes after the results.", "values": {"band_gap_eV": 2.21, "gap_type": "indirect", "valence_top_at": "Γ", "conduction_bottom_at": "L", "least_direct_gap_eV": 2.32, "least_direct_gap_at": "A"}, "structure": {"cell": {"a": 10.293, "c": 6.517}, "sites": [["Nd", "6c", 0.1589, 0.3762, 0], ["Co", "2a", 0, 0, 0.1796], ["Ga", "2b", "1/3", "2/3", 0.5809], ["Se", "2b", "1/3", "2/3", 0.2155], ["Se", "6c", 0.0875, 0.5647, 0.7271], ["Se", "6c", 0.1012, 0.2334, 0.4165]], "relaxed_in": "r²SCAN", "starting_structure": "a calculated one from the Materials Project"}, "ground_state": {"method": "r²SCAN", "program": "our DFT code", "energy_above_hull_meV_per_atom": 12, "band_gap_eV": 0.94, "magnetic_order_without_4f_moments": "antiferromagnetic"}, "notes_on_the_results": {"notes": ["The remaining notes are on the crystal's structure and ground state.", "A distortion to a lower symmetry shifts atoms by up to 0.05 Å, which is averaged out in the structure that is given."]}, "run_times": {"this_property": ["Our DFT code, HSE06 single point with band energies (24 atoms, 12 k-points, bands at 7 k-points, spin-polarised): 50 min on 32 vCPUs (AMD EPYC)."]}}